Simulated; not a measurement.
{"formula": "CdZn2(BO3)2", "space_group": "P1", "property": "effective masses", "method": {"name": "r²SCAN without spin–orbit coupling or phonons, as the bare bands' conductivity masses, averaged over each edge's carriers at 300 K", "program": "The DFT code and BoltzTraP2 26.3.1", "known_error": "In our tests against HSE06 with spin–orbit coupling, r²SCAN's mean masses were 8% off for the electrons of 12 semiconductors and 13% off for the holes of nine, which were mostly too light."}, "notes": ["A carrier's mass is the harmonic mean over directions.", "The distance to the next band is the least at one k-point, among the states within 0.1 eV of the edge.", "The remaining notes are on the crystal's structure and ground state.", "The gap in r²SCAN is typically 20 to 30% too narrow, by our tests."], "caution": "The crystal's structure or ground state is in some doubt; see the notes after the results.", "structure": {"cell": {"a": 6.121, "b": 6.2, "c": 6.626, "alpha": 80.09, "beta": 81.93, "gamma": 84.8}, "sites": [["Cd", "1a", 0, 0, 0], ["Cd", "1a", 0.2965, 0.3002, 0.2889], ["Zn", "1a", 0.1722, 0.4855, 0.7982], ["Zn", "1a", 0.4791, 0.7947, 0.2081], ["Zn", "1a", 0.6784, 0.5868, 0.7007], ["Zn", "1a", 0.835, 0.094, 0.5127], ["B", "1a", 0.0334, 0.6751, 0.4], ["B", "1a", 0.299, 0.9043, 0.6152], ["B", "1a", 0.5348, 0.1624, 0.8749], ["B", "1a", 0.793, 0.4227, 0.1317], ["O", "1a", 0.0993, 0.0115, 0.6711], ["O", "1a", 0.1122, 0.4877, 0.5173], ["O", "1a", 0.1522, 0.7451, 0.2109], ["O", "1a", 0.326, 0.239, 0.9546], ["O", "1a", 0.3772, 0.7237, 0.7473], ["O", "1a", 0.4189, 0.9751, 0.4283], ["O", "1a", 0.5963, 0.4953, 0.2298], ["O", "1a", 0.6395, 0.9865, 0.985], ["O", "1a", 0.6355, 0.2682, 0.6891], ["O", "1a", 0.8371, 0.7804, 0.4712], ["O", "1a", 0.8674, 0.5161, 0.9315], ["O", "1a", 0.9185, 0.2475, 0.2294]], "relaxed_in": "r²SCAN", "starting_structure": "a calculated one from the Materials Project"}, "values": {"electron_mass_mₑ": 0.42, "electron_masses_by_direction_mₑ": {"at 17° from [1−1−1]": 0.41, "across that direction": 0.42}, "electron_density_of_states_mass_mₑ": 0.41, "effective_density_of_conduction_states_at_300_K_per_cm3": 6.6e+18, "conduction_bottom_at": "Γ", "distance_to_the_next_conduction_band_eV": 3.18, "hole_mass_mₑ": 2.1, "hole_masses_by_direction_mₑ": {"at 21° from [1−1−1]": 1.1, "at 5° from [01−1]": 2.8, "at 6° from [111]": 6.7}, "hole_density_of_states_mass_mₑ": 2.7, "effective_density_of_valence_states_at_300_K_per_cm3": 1.1e+20, "valence_top_at": "Γ", "distance_to_the_next_valence_band_eV": 0.21}, "ground_state": {"method": "r²SCAN", "program": "dft", "energy_above_hull_meV_per_atom": 32, "magnetic_order": "none"}, "notes_on_the_results": {"notes": ["The remaining notes are on the crystal's structure and ground state.", "The crystal's relaxation moved far from the starting structure."]}, "run_times": {"this_property": ["r²SCAN single point with band energies, 5 runs (22 atoms, 48 k-points): from 26 s (bands at 292 k-points) to 76 s (bands at 320 k-points) on 16 vCPUs, summing to 3.4 min.", "BoltzTraP2, band interpolation and Boltzmann transport (22 atoms, 4 bands, 651 irreducible k-points): 7 s on 4 vCPUs (AMD EPYC).", "Together these used 55 vCPU-minutes."]}}